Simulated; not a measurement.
{"formula": "GaTe", "space_group": "C2/m", "property": "pair of antisites", "of": {"defect": "Ga and Te on each other's sites", "charge": 0}, "method": {"name": "r²SCAN+rVV10 supercell, relaxed in a fixed cell", "program": "dft", "known_error": "It wasn't checked against measurement; in seven tests a larger cell changed it by up to 0.34 eV, and may change it by more where the two atoms aren't neighbours or leave their sites."}, "notes": ["Two nearby atoms of unlike elements, from among Ga and Te, were exchanged in a supercell of 60 atoms that repeats every 10.5 Å, and all atoms were relaxed in the fixed cell.", "Only the neutral defect was calculated, though in a crystal with a gap a charged one may cost less.", "An element's sites are numbered in the order in which the structure lists them.", "The values leave out spin–orbit coupling.", "The remaining notes are on the crystal's structure and ground state.", "The gap in r²SCAN+rVV10 is typically 20 to 30% too narrow, by our tests."], "structure": {"cell": {"a": 17.595, "b": 4.084, "c": 10.543, "beta": 105.3}, "sites": [["Ga", "4i", 0.0629, 0, 0.0824], ["Ga", "4i", 0.2604, 0, 0.6986], ["Ga", "4i", 0.3623, 0, 0.583], ["Te", "4i", 0.0409, 0, 0.3253], ["Te", "4i", 0.3395, 0, 0.3249], ["Te", "4i", 0.345, 0, 0.9482]], "relaxed_in": "r²SCAN+rVV10", "starting_structure": "a measured one from the Crystallography Open Database"}, "values": {"energy_to_exchange_two_nearby_atoms_eV": 2.76}, "ground_state": {"method": "r²SCAN+rVV10", "program": "dft", "energy_above_hull_meV_per_atom": 0, "magnetic_order": "none"}, "notes_on_the_results": {"notes": ["The cheapest pair that stays exchanged is Ga2–Te2 (2.66 Å), whose exchange takes 2.76 eV.", "The mean distance to the atoms that were nearest to each site goes from 2.60 to 2.86 Å with Te on Ga2's site (2 Ga and 2 Te, which end at 2.69 to 3.01 Å) and from 2.66 to 2.50 Å with Ga on Te2's site (1 Te and 2 Ga, which end at 2.40 to 2.69 Å). Besides, 3 Te move by 0.6 to 0.8 Å.", "The crystal's gap in r²SCAN+rVV10 is 1.31 eV, and the swap leaves no level deep in it, and no free electrons or holes. Its empty levels lie down to about 0.2 eV under the conduction band.", "A learned potential (PET-OMat) finds that Ga2–Te2 (2.66 Å) goes back, so DFT started that pair from the undistorted crystal. Also relaxed: Ga3–Te1 (2.67 Å), 0.22 eV higher; Ga3–Te3 (3.94 Å), 0.24 eV higher; Ga1–Te1 (2.69 Å), 0.34 eV higher; Ga1–Te3 (2.68 Å), 0.44 eV higher; Ga2–Te2 (4.51 Å) from a pushed guess, 0.73 eV higher; Ga2–Te2 (4.51 Å) from its first guess, 1.00 eV higher; Ga3–Te2 (4.42 Å), 1.10 eV higher; Ga1–Te2 (4.86 Å), 1.12 eV higher; Ga3–Te2 (4.86 Å), 1.21 eV higher; Ga2–Te1 (4.11 Å), 1.25 eV higher; Ga1–Te2 (5.43 Å), 1.27 eV higher; Ga3–Te2 (5.08 Å), 1.51 eV higher; and 2 more. Ga3–Te2 (2.64 Å) and Ga2–Te3 (2.66 Å) don't count, since on relaxing one of the two atoms goes back to its own site."]}, "run_times": {"this_property": ["The learned potential PET-OMat, relaxations of a supercell with an antisite pair, 2 runs (60 atoms): 59 s (6 defect positions) and 70 s (10 defect positions) on 16 vCPUs.", "r²SCAN+rVV10 relaxation in a fixed cell, 12 runs (60 atoms, 5 k-points): from 36 s (5 steps) to 2.3 min (10 steps) on 16 vCPUs, summing to 14 min.", "r²SCAN+rVV10 relaxation in a fixed cell, 8 runs (60 atoms, 5 k-points): from 1.7 min (6 steps) to 6.1 min (16 steps) on 4 vCPUs, summing to 28 min.", "r²SCAN+rVV10 relaxation in a fixed cell (60 atoms, 5 k-points, 5 steps): 4 s on one H100 GPU.", "r²SCAN+rVV10 single point, 28 runs: from 8 s (12 atoms, 60 k-points) to 11 min (60 atoms, 5 k-points, spin-polarised) on 4 vCPUs, summing to 86 min.", "r²SCAN+rVV10 single point, 3 runs (60 atoms, 5 k-points, spin-polarised): 40 to 44 s each on 16 vCPUs (AMD EPYC), summing to 2.1 min.", "r²SCAN+rVV10 single point, 10 runs (60 atoms): from 4 s (12 k-points) to 5 s (5 k-points, spin-polarised) on one H100 GPU, summing to 43 s.", "Together these used 13 vCPU-hours and 48 s of an H100.", "Its runs, timed or not, include those on the perfect crystal."]}}